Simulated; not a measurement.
{"formula": "Cs2SrPbF6", "space_group": "Fm-3m", "property": "effective masses", "method": {"name": "r²SCAN without spin–orbit coupling or phonons, as the bare bands' conductivity masses, averaged over each edge's carriers at 300 K", "program": "The DFT code and BoltzTraP2 26.3.1", "known_error": "Without spin–orbit coupling, masses in compounds of Tl, Pb, Bi, Po or At can be far off, and in our tests on two lead chalcogenides were about four times the measured ones or more."}, "notes": ["The distance to the next band is the least at one k-point, among the states within 0.1 eV of the edge.", "Spin–orbit coupling on its heavy atoms can change the masses markedly.", "Coordinates of k are in the reciprocal axes of the conventional cell.", "The remaining notes are on the crystal's structure and ground state.", "Without spin–orbit coupling, the gap in r²SCAN of a halide of Tl or Pb is typically about 10% too narrow.", "With spin–orbit coupling a gap in r²SCAN is usually too narrow, so it needn't be nearer the real one than the gap without."], "structure": {"cell": {"a": 9.601}, "sites": [["Cs", "8c", 0.25, 0.25, 0.25], ["Sr", "4a", 0, 0, 0], ["Pb", "4b", 0.5, 0.5, 0.5], ["F", "24e", 0.2477, 0, 0]], "relaxed_in": "r²SCAN", "starting_structure": "a calculated one from the Alexandria database"}, "values": {"electron_mass_mₑ": 1.0, "electron_density_of_states_mass_mₑ": 3.0, "effective_density_of_conduction_states_at_300_K_per_cm3": 1.3e+20, "conduction_bottom_at": "near k = (0.44, 0, 0)", "distance_to_the_next_conduction_band_eV": 0.36, "hole_mass_mₑ": 1.5, "hole_density_of_states_mass_mₑ": 3.3, "effective_density_of_valence_states_at_300_K_per_cm3": 1.5e+20, "valence_top_at": "L", "distance_to_the_next_valence_band_eV": 2.12}, "ground_state": {"method": "r²SCAN", "program": "dft", "energy_above_hull_meV_per_atom": 18, "magnetic_order": "none"}, "run_times": {"this_property": ["r²SCAN single point with band energies, 3 runs (10 atoms, 4×4×4 k-mesh): from 4 s (bands at 1 k-point) to 27 s (bands at 96 k-points) on 4 vCPUs, summing to 42 s.", "r²SCAN single point with band energies, 3 runs (10 atoms, 4×4×4 k-mesh): from 7 s to 21 s (both of those: bands at 320 k-points) on 16 vCPUs, summing to 39 s.", "BoltzTraP2, band interpolation and Boltzmann transport (10 atoms, 4 bands, 234 irreducible k-points): 5 s on 4 vCPUs (AMD EPYC).", "Together these used 14 vCPU-minutes."]}}